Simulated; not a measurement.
{"formula": "CaScAu4Al2", "space_group": "R-3m", "property": "relaxed structure and formation energy", "method": {"name": "r²SCAN", "program": "our DFT code", "known_error": "On alloys and other crystals with few anions or none in our tests, it missed measured formation enthalpies by 0.05 eV per atom and volumes by 1.5% on average. Its competing phases and elements may have used any of our builds. Put on one zero, their energies agreed within 0.13 meV per atom in nine of ten, but about one magnetic run in fifty ended in another state."}, "notes": ["The values with spin–orbit coupling rest on a further run, with no atom moved. All the others leave it out. In our tests on six compounds, our DFT code and VASP differed by 0.01 eV per atom on average in the coupling's effect on the formation energy.", "The hull is built from a list of measured and predicted phases of these elements, in the same method. Most of those were relaxed by a learned potential and then loosely by DFT, which in a few left the potential's cell as it was.", "In our tests the cohesive energies of 22 transition metals missed by 0.4 eV per atom on average, and a compound carries its elements' errors in proportion.", "The states at the Fermi level are averaged over about 0.1 eV.", "A label such as Au1 counts that element's sites, in the structure's order.", "The formation energy is relative to fcc Ca, hcp Sc (ferromagnetic in r²SCAN, unlike the real metal; the moments lower that metal by about 40 meV per Sc atom), fcc Au and fcc Al.", "Our list of phases has no other structure of this formula, so none was compared."], "structure": {"cell": {"a": 4.52, "c": 26.108}, "sites": [["Ca", "3a", 0, 0, 0], ["Sc", "3b", 0, 0, 0.5], ["Au", "6c", 0, 0, 0.1204], ["Au", "6c", 0, 0, 0.3951], ["Al", "6c", 0, 0, 0.241]], "relaxed_in": "r²SCAN", "before_relaxation": {"source": "a calculated one from the Alexandria database", "space_group": "R-3m", "cell": {"a": 4.702, "c": 23.894}, "sites": [["Ca", "3a", 0, 0, 0], ["Sc", "3b", 0, 0, 0.5], ["Au", "6c", 0, 0, 0.1302], ["Au", "6c", 0, 0, 0.3851], ["Al", "6c", 0, 0, 0.2474]]}}, "values": {"formation_energy_eV_per_atom": -0.674, "energy_above_hull_meV_per_atom": 84, "cohesive_energy_eV_per_atom": 4.05, "band_gap_eV": 0.0, "states_at_fermi_level_per_eV_per_atom": 0.38, "unenhanced_sommerfeld_coefficient_mJ_per_K2_per_mol_of_atoms": 0.89, "density_g_per_cm3": 10.0, "volume_Å3_per_atom": 19.24, "magnetic_order": "none", "formation_energy_with_spin_orbit_eV_per_atom": -0.696, "band_gap_with_spin_orbit_eV": 0.0, "states_at_fermi_level_with_spin_orbit_per_eV_per_atom": 0.36, "dimensions_of_bonding": 3, "is_polar": false, "nearest_neighbours_Å": {"Au–Al": 2.71, "Sc–Au": 2.74, "Ca–Au": 3.07}, "neighbours": {"Ca": "8 Au (6 at 3.07 and 2 at 3.14 Å) and 6 Al at 3.55 Å", "Sc": "8 Au (2 at 2.74 and 6 at 2.88 Å) and 6 Al at 3.25 Å", "Au1": "4 Al (3 at 2.71 and 1 at 3.15 Å), 3 Sc at 2.88 Å, 3 Au at 3.03 Å and 1 Ca at 3.14 Å", "Au2": "3 Al at 2.73 Å, 1 Sc at 2.74 Å, 3 Au at 3.03 Å and 3 Ca at 3.07 Å", "Al": "7 Au (3 at 2.71, 3 at 2.73 and 1 at 3.15 Å), 3 Sc at 3.25 Å and 3 Ca at 3.55 Å"}, "lowest_mixture_of_other_formulas": [{"formula": "CaAu2Al2", "space_group": "P4/nmm", "share_of_atoms": 0.625, "formation_energy_eV_per_atom": -0.689, "structure_is_by_analogy": true}, {"formula": "ScAu2", "space_group": "I4/mmm", "share_of_atoms": 0.375, "formation_energy_eV_per_atom": -0.874, "structure_is_from": "the Materials Project"}], "energy_above_that_mixture_meV_per_atom": 84}, "notes_on_the_results": {"notes": ["DFT reaches this structure both by itself and after a learned potential has taken the relaxation's first steps. No distortion of lower symmetry was looked for, except any that an order of spins or orbitals brings, so the crystal may be unstable against one.", "No lower state came from starting with parallel or opposed spins."]}, "run_times": {"relaxation_and_ground_state": ["The learned potential PET-MAD, first guess at the structure, which DFT may not use (8 atoms): 18 s on 4 vCPUs (Intel Xeon).", "Our DFT code, r²SCAN single point, 7 runs (8 atoms): from 7 s (64 k-points, spin-polarised) to 16 s (722 k-points) on 4 vCPUs, summing to 70 s.", "Our DFT code, r²SCAN single point, 3 runs (16 atoms, 128 k-points, spin-polarised, light settings): 9 to 45 s each on 16 vCPUs (AMD EPYC), summing to 71 s.", "Our DFT code, r²SCAN relaxation, 3 runs (8 atoms, 6 steps): from 10 s (108 k-points) to 17 s (256 k-points) on 4 vCPUs (Intel Xeon), summing to 43 s.", "Our DFT code, r²SCAN single point with band energies (8 atoms, 338 k-points, bands at 156 k-points): 9 s on 16 vCPUs (AMD EPYC).", "Our DFT code, r²SCAN single point with density of states (8 atoms, 196 k-points, 1,568-point k-mesh for the density of states): 8 s on 16 vCPUs (AMD EPYC).", "Our DFT code, r²SCAN+SOC single point with density of states (8 atoms, 196 k-points, 1,568-point k-mesh for the density of states): 19 s on 16 vCPUs (AMD EPYC).", "Together these used 37 vCPU-minutes."]}}